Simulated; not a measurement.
{"formula": "Sc8CSe4S3", "space_group": "R-3m", "property": "band gap", "method": {"name": "HSE06, without phonons or spin–orbit coupling", "program": "dft", "known_error": "In our tests HSE06 closed several narrow gaps, of up to 0.3 eV, and an optical one of 0.75 eV. A zero can also be false where the real crystal has a lower symmetry."}, "notes": ["The calculation keeps the crystal's symmetry, so it could miss a gap that needs orbitals or charges to order, or atoms to pair."], "structure": {"cell": {"a": 7.413, "c": 18.566}, "sites": [["Sc", "6c", 0, 0, 0.2585], ["Sc", "18h", 0.1516, 0.8484, 0.0702], ["C", "3a", 0, 0, 0], ["Se", "3b", 0, 0, 0.5], ["Se", "9d", 0.5, 0, 0.5], ["S", "9e", 0.5, 0, 0]], "relaxed_in": "r²SCAN", "starting_structure": "a calculated one from the Alexandria database"}, "values": {"band_gap_eV": 0.0}, "ground_state": {"method": "r²SCAN", "program": "dft", "energy_above_hull_meV_per_atom": 15, "band_gap_eV": 0.0, "magnetic_order": "none"}, "run_times": {"this_property": ["HSE06 single point with band energies (16 atoms, 4×4×4 k-mesh, bands at 6 k-points): 53 s on 16 vCPUs (AMD EPYC)."]}}